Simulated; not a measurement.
{"formula": "Hg5SeS4", "space_group": "P3m1", "property": "band gap", "method": {"name": "HSE06, without phonons or spin–orbit coupling, but for the values that name the coupling", "program": "dft"}, "notes": ["The change that spin–orbit coupling makes to the gap is from HSE06 made self-consistent with it.", "In our tests on 16 gaps under 4 eV, HSE06 with the coupling was 0.2 eV narrower than measured on average, and it can be 1 eV narrower in an ionic crystal."], "caution": "Some of these results are doubtful; see the notes after them.", "values": {"band_gap_eV": 0.08, "gap_type": "direct", "valence_top_at": "Γ", "conduction_bottom_at": "Γ", "least_direct_gap_eV": 0.08, "band_gap_with_spin_orbit_eV": 0.0}, "structure": {"cell": {"a": 4.202, "c": 34.363}, "sites": [["Hg", "1a", 0, 0, 0], ["Hg", "1a", 0, 0, 0.1966], ["Hg", "1a", 0, 0, 0.3932], ["Hg", "1a", 0, 0, 0.5898], ["Hg", "1a", 0, 0, 0.7948], ["Hg", "1b", "1/3", "2/3", 0.0983], ["Hg", "1b", "1/3", "2/3", 0.2949], ["Hg", "1b", "1/3", "2/3", 0.4915], ["Hg", "1b", "1/3", "2/3", 0.6876], ["Hg", "1b", "1/3", "2/3", 0.8927], ["Se", "1a", 0, 0, 0.7173], ["Se", "1a", 0, 0, 0.9223], ["S", "1a", 0, 0, 0.1219], ["S", "1a", 0, 0, 0.3185], ["S", "1a", 0, 0, 0.5152], ["S", "1b", "1/3", "2/3", 0.0236], ["S", "1b", "1/3", "2/3", 0.2202], ["S", "1b", "1/3", "2/3", 0.4169], ["S", "1b", "1/3", "2/3", 0.6136], ["S", "1b", "1/3", "2/3", 0.8186]], "relaxed_in": "r²SCAN+rVV10", "starting_structure": "a calculated one from the Alexandria database"}, "ground_state": {"method": "r²SCAN+rVV10", "program": "dft", "energy_above_hull_meV_per_atom": 45, "band_gap_eV": 0.0, "band_gap_with_spin_orbit_eV": 0.0, "magnetic_order": "none"}, "notes_on_the_results": {"notes": ["With the coupling, any gap is under 0.05 eV.", "The remaining notes are on the crystal's structure and ground state.", "The ground state's bands, in r²SCAN+rVV10, touch or overlap only slightly, and that functional can close a real gap."], "on_the_method": {"known_error": "In our tests on 27 semiconductors to which it gave under 1 eV, HSE06 missed the measured gap by 0.2 eV on average."}}, "run_times": {"this_property": ["HSE06 single point, 2 runs (20 atoms): 1.9 min (25 k-points) and 3.7 min (49 k-points) on 16 vCPUs (AMD EPYC).", "HSE06 single point with band energies, 2 runs (20 atoms, 49 k-points, bands at 4 k-points): 2.6 to 2.8 min each on 32 vCPUs (AMD EPYC).", "HSE06 single point with band energies, 2 runs (20 atoms, 25 k-points, bands at 4 k-points): 2.9 to 3.3 min each on 16 vCPUs (AMD EPYC).", "HSE06 single point (20 atoms, 16 k-points): 34 s on 16 vCPUs (AMD EPYC).", "HSE06 single point with band energies, 2 runs (20 atoms, 16 k-points, bands at 4 k-points): 60 to 65 s each on 16 vCPUs (AMD EPYC).", "HSE06+SOC single point with band energies (20 atoms, 25 k-points, bands at 1 k-point): 30 min on 8 vCPUs (AMD EPYC).", "Together these used 11 vCPU-hours."]}}